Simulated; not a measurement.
{"formula": "NaCaVO4", "space_group": "Cmcm", "property": "relaxed structure and formation energy", "method": {"name": "r²SCAN", "program": "dft", "known_error": "On oxides and halides in our tests, it missed measured formation enthalpies by 0.07 eV per atom and volumes by 1% on average. Its competing phases and elements may have used any of our builds. Put on one zero, their energies agreed within 0.13 meV per atom in nine of ten, but about one magnetic run in fifty ended in another state."}, "notes": ["A learned potential took the relaxation's first steps, and DFT finished it. No distortion of lower symmetry was looked for, except any that an order of spins or orbitals brings, so the crystal may be unstable against one.", "The hull is built from a list of measured and predicted phases of these elements, in the same method. Most of those were relaxed by a learned potential and then loosely by DFT, which in a few left the potential's cell as it was.", "In our tests the cohesive energies of 22 transition metals missed by 0.4 eV per atom on average, and a compound carries its elements' errors in proportion.", "A label such as O1 counts that element's sites, in the structure's order.", "The formation energy is relative to bcc Na, fcc Ca, bcc V and O₂ molecules.", "The relaxed crystal is itself among the listed phases, one from the Materials Project.", "In a chromate or an alkali metal's vanadate, the gap in r²SCAN can be too wide, as four were by 15 to 23% in our tests."], "values": {"formation_energy_eV_per_atom": -2.765, "energy_above_hull_meV_per_atom": 92, "cohesive_energy_eV_per_atom": 5.51, "band_gap_eV": 4.14, "gap_is_direct": true, "least_direct_gap_eV": 4.14, "density_g_per_cm3": 3.05, "volume_Å3_per_atom": 13.86, "magnetic_order": "none", "dimensions_of_bonding": 3, "is_polar": false, "nearest_neighbours_Å": {"V–O": 1.7, "Ca–O": 2.26, "Na–O": 2.33}, "neighbours": {"Na": "6 O (2 at 2.33 and 4 at 2.41 Å) [NaO₆ octahedron, angles 84 to 96°]", "Ca": "6 O (2 at 2.26, 2 at 2.38 and 2 at 3.12 Å) and 1 V at 3.02 Å [4 more O at 3.32 Å]", "V": "4 O (2 at 1.70 and 2 at 1.71 Å) [VO₄ tetrahedron, angles 104 to 111°]", "O1": "1 V at 1.70 Å, 1 Ca at 2.26 Å and 1 Na at 2.33 Å", "O2": "1 V at 1.71 Å, 2 Ca at 2.38 and 3.12 Å and 2 Na at 2.41 Å"}, "shortest_distances_of_other_pairs_Å": {"Na–Ca": 3.45, "Na–Na": 3.54, "Na–V": 3.7}, "lowest_mixture_of_other_formulas": [{"formula": "NaCa4V3O12", "space_group": "I-42d", "share_of_atoms": 0.714, "formation_energy_eV_per_atom": -2.998, "structure_is_by_analogy": true}, {"formula": "Na3VO4", "space_group": "Pmn2_1", "share_of_atoms": 0.286, "formation_energy_eV_per_atom": -2.343, "structure_is_from": "the Materials Project"}], "energy_above_that_mixture_meV_per_atom": 46}, "measured": ["Measured: volume 13.80 Å³/atom (diffraction)."], "structure": {"cell": {"a": 5.917, "b": 9.263, "c": 7.081}, "sites": [["Na", "4a", 0, 0, 0], ["Ca", "4c", 0, 0.3192, 0.25], ["V", "4c", 0, 0.6453, 0.25], ["O", "8f", 0, 0.2477, 0.5549], ["O", "8g", 0.228, 0.531, 0.25]], "relaxed_in": "r²SCAN", "before_relaxation": {"source": "a calculated one from the Materials Project", "space_group": "Cmcm", "cell": {"a": 6.113, "b": 9.5, "c": 7.111}, "sites": [["Na", "4a", 0, 0, 0], ["Ca", "4c", 0, 0.3272, 0.25], ["V", "4c", 0, 0.6475, 0.25], ["O", "8f", 0, 0.2468, 0.5509], ["O", "8g", 0.2232, 0.5322, 0.25]]}}, "notes_on_the_results": {"notes": ["Through its 6 O, Na shares faces with 2 Ca, edges with 2 Na, and corners with 4 Ca and 6 V. Through its 6 O, Ca shares faces with 2 Na, an edge with 1 V, and corners with 4 Na, 4 Ca (Ca–O–Ca 177°) and 4 V. Through its 4 O, V shares an edge with 1 Ca, and corners with 6 Na and 4 Ca.", "The crystal lies 92 meV per atom above another structure of this formula, one built by analogy with a form of NaCaAsO₄, in space group Pnma. That structure has a formation energy of −2.857 eV per atom and 14.3 Å³ per atom, and is listed with 28 atoms in its primitive cell. On its own mesh of k-points, that structure's gap is 4.3 eV in r²SCAN.", "No moments survive from a start with parallel spins.", "The band gap is direct, at the zone-boundary point k = (0, 1, 0). Here k is in the reciprocal axes of the conventional cell."]}, "run_times": {"relaxation_and_ground_state": ["The learned potential PET-OMat, first guess at the structure, which DFT may not use (14 atoms): 10 s on 4 vCPUs (AMD EPYC).", "r²SCAN single point, 2 runs (14 atoms): 14 s (48 k-points, spin-polarised) and 18 s (192 k-points) on 4 vCPUs.", "r²SCAN relaxation (14 atoms, 48 k-points, 6 steps): 11 s on 4 vCPUs (AMD EPYC).", "r²SCAN single point with band energies, 2 runs (14 atoms, 48 k-points): 8 s (bands at 9 k-points) and 21 s (bands at 77 k-points) on 4 vCPUs (AMD EPYC).", "Together these used 5.5 vCPU-minutes."]}}